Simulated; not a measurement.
{"reaction": "InMe2F → InMeF + Me", "what": "Loss of Me from fluorodimethylindium as a radical, in the gas", "ligands": {"Me": "methyl"}, "about": "Each species is calculated as one uncharged molecule in vacuum, in its lowest form found, whatever its form in a real solid, liquid or vapour. Molecules are chosen to fill series, and some have never been made.", "series": ["Loss of Me from MMe2F as a radical, in the gas", "Loss of X from InFX2 as a radical, in the gas", "Loss of Me from InMe2Z as a radical, in the gas", "Loss of Me from InMeₙF₃₋ₙ as a radical, in the gas"], "method": {"program": "The DFT code, in Gaussian basis sets, with all electrons and scalar relativity (X2C).", "structures": "Shapes, conformers and spins were searched with the learned potential OrbMol-v2. The lowest few of each spin were then relaxed in PBE0-D3(BJ), which also gave the harmonic vibrations. That used x2c-TZVPPall on C and H, and the energies' basis on other atoms.", "energies": "Single points on those structures, each with a search for lower electronic states, in x2c-TZVPPall (quadruple zeta from K on) with added diffuse functions, and with no counterpoise correction. Open shells are unrestricted, and so is a singlet where that lowers it. Each species has the spin that is lowest in ωB97M-V, which is the main method. ωB97M(2) is a double hybrid.", "CCSD(T)": "On restricted Hartree–Fock orbitals, in x2c-TZVPPall, plus MP2's change on going to x2c-QZVPPall with added diffuse functions. Hf to Hg instead have cc-pwCVTZ-PP and cc-pwCVQZ-PP, with core potentials. The valence is correlated, with any shells just under it, and the rest is frozen. It isn't extrapolated to a complete basis.", "thermal_terms": "An ideal gas at 1 bar, of rigid rotors with PBE0-D3(BJ)'s unscaled harmonic vibrations. The entropy of modes under about 100 cm⁻¹ is damped by Grimme's formula. Only one conformer counts, so entropies and free energies of floppy molecules are rough. All the methods share these terms, and the spin–orbit shift.", "charges_and_bond_orders": "Intrinsic charges and spin populations come from the DFT code's own form of intrinsic atomic orbitals, and bond orders are Wiberg–Mayer indices in similar orbitals.", "spin_orbit_coupling": "Its shift is that of self-consistent two-component PBE0, in a triple-zeta basis with spin–orbit core potentials on heavy atoms. A light degenerate radical has its first-order lowering instead, and a free F, Cl or Br atom has its hydride's shift plus that lowering (an atom's from the DFT code's built-in PBE atom)."}, "check_against_measurements": "This reaction counts as unchecked, as the check had too few cases like it. On 36 measured main-group bond enthalpies (nearly all to H, halogens or alkyls, and none of them to Ga or In), ωB97M-V is off by a mean of 10 kJ/mol (3.1%), and passes the marks that were set beforehand.", "check_of_the_search": "Of 139 random reactions that were searched again, with 2.5 times the effort and other random starts, 0 of 263 species and 2 of 32 saddles came out over 4 kJ/mol lower. The largest fall in a barrier was 41 kJ/mol (13%). The reaction enthalpies moved by a mean of 0.1 kJ/mol (0.04%). That leaves out 1 whose repeat hadn't ended.", "products_less_reactants": {"enthalpy_at_298_K_kJ_per_mol": {"ωB97M-V": 265.6, "PBE0-D3(BJ)": 252.1, "r²SCAN-D4": 234.0, "ωB97M(2)": 265.5, "CCSD(T)": 260.6}, "agreement": "The 5 values agree on its sign. They span 32 kJ/mol, or 12% of ωB97M-V's.", "its_parts_kJ_per_mol": {"ωB97M-V electronic energy": 279.5, "spin–orbit shift": 0.2, "PBE0-D3(BJ) zero-point energy": -17.9, "heating to 298 K": 3.8}, "PBE0-D3(BJ)_entropy_at_298_K_J_per_mol_K": 152, "ωB97M-V_Gibbs_energy_at_1_bar_kJ_per_mol": {"298 K": 220, "500 K": 188, "700 K": 155}, "D3(BJ)_dispersion's_part_of_PBE0's_value_kJ_per_mol": 4.1}, "the_broken_bond_in_PBE0-D3(BJ)": {"ligand": "Me", "distances_Å": {"In–C": 2.132}, "bond_order": 0.86, "relaxed_force_constant_N_per_m": 201, "ligand's_intrinsic_charge_e": -0.29, "ligand's_Bader_charge_e": -0.33, "electronic_energy_to_part_the_unrelaxed_fragments_kJ_per_mol": 300, "their_relaxation_afterwards_kJ_per_mol": {"the rest": -4, "the ligand": -31}}, "ceilings_on_the_rate": {"method": "A rough ceiling, as no path was searched: the equilibrium constant, times the rate at which the two products would rejoin if every collision of hard spheres 5 Å across did so, and at most kT/h. A barrier to rejoining, a change of spin or the need to line up makes the real rate lower, perhaps by powers of ten. It's the forward rate alone, in the high-pressure limit, so a small molecule at a reactor's pressure can be far slower, and a surface far faster. The rates aren't checked against measurements, and an error of 10 kJ/mol changes one 8-fold at 300 °C. The methods share their entropies, whose error can be tenfold too, and isn't in the spread.", "200 °C": {"log10_of_the_rate_per_s": {"ωB97M-V": -11.2, "PBE0-D3(BJ)": -9.7, "r²SCAN-D4": -7.7, "ωB97M(2)": -11.2, "CCSD(T)": -10.6}, "spread_across_methods_in_powers_of_ten": 3.5, "in_ωB97M-V": {"set_by": "the products' parting", "ΔH_kJ_per_mol": 266, "log10_of_the_prefactor_of_exp(−ΔH/RT)_per_s": 18.1}}, "300 °C": {"log10_of_the_rate_per_s": {"ωB97M-V": -6.1, "PBE0-D3(BJ)": -4.8, "r²SCAN-D4": -3.2, "ωB97M(2)": -6.0, "CCSD(T)": -5.6}, "spread_across_methods_in_powers_of_ten": 2.9, "in_ωB97M-V": {"set_by": "the products' parting", "ΔH_kJ_per_mol": 265, "log10_of_the_prefactor_of_exp(−ΔH/RT)_per_s": 18.1}}, "400 °C": {"log10_of_the_rate_per_s": {"ωB97M-V": -2.5, "PBE0-D3(BJ)": -1.4, "r²SCAN-D4": 0.0, "ωB97M(2)": -2.4, "CCSD(T)": -2.1}, "spread_across_methods_in_powers_of_ten": 2.5, "in_ωB97M-V": {"set_by": "the products' parting", "ΔH_kJ_per_mol": 264, "log10_of_the_prefactor_of_exp(−ΔH/RT)_per_s": 18.1}}}, "species": [{"species": "InMe2F", "name": "fluorodimethylindium", "formula": "C2H6FIn", "spin": "singlet", "starts_relaxed": {"by the learned potential": 16, "by DFT, until clearly higher": 1}, "in_PBE0-D3(BJ)": {"bonds_to_the_centre": [{"ligand": "Me", "count": 2, "distances_Å": {"In–C": 2.132}, "bond_order": 0.86, "relaxed_force_constant_N_per_m": 201, "ligand's_intrinsic_charge_e": -0.29}, {"ligand": "F", "count": 1, "distances_Å": {"In–F": 1.982}, "bond_order": 0.59, "relaxed_force_constant_N_per_m": 281, "ligand's_intrinsic_charge_e": -0.65}], "angles_degrees": {"C–In–C": [145], "C–In–F": [108]}, "centre's_charge_e": {"intrinsic": 1.22, "Bader": 1.43}, "dipole_moment_D": 3.74, "highest_filled_level_eV": -7.77, "orbital_gap_eV": 6.73, "zero_point_energy_kJ_per_mol": 190.4, "entropy_at_298_K_J_per_mol_K": 365, "strongest_harmonic_infrared_bands_[cm⁻¹,km/mol]": [[138, 19], [546, 137], [734, 49], [754, 51], [3064, 16]], "atoms_Å": "In 0.000 0.000 0.000; C 0.707 -2.006 0.143; H 1.796 -1.992 0.094; H 0.393 -2.492 1.064; H 0.333 -2.566 -0.715; C -0.993 1.572 1.041; H -0.437 2.497 0.887; H -1.082 1.368 2.106; H -1.989 1.697 0.615; F 0.437 0.664 -1.816"}}, {"species": "InMeF", "name": "fluoro(methyl)indium", "formula": "CH3FIn", "spin": "doublet", "⟨S²⟩_in_ωB97M-V": 0.759, "starts_relaxed": {"by the learned potential": 24, "by DFT, until clearly higher": 3}, "in_PBE0-D3(BJ)": {"bonds_to_the_centre": [{"ligand": "Me", "count": 1, "distances_Å": {"In–C": 2.221}, "bond_order": 0.87, "relaxed_force_constant_N_per_m": 115, "ligand's_intrinsic_charge_e": -0.22}, {"ligand": "F", "count": 1, "distances_Å": {"In–F": 1.982}, "bond_order": 0.63, "relaxed_force_constant_N_per_m": 277, "ligand's_intrinsic_charge_e": -0.63}], "angles_degrees": {"C–In–F": [110]}, "centre's_charge_e": {"intrinsic": 0.85, "Bader": 1.01}, "centre's_intrinsic_spin_population": 0.62, "dipole_moment_D": 3.48, "highest_filled_level_eV": -6.08, "orbital_gap_eV": 2.87, "zero_point_energy_kJ_per_mol": 94.2, "entropy_at_298_K_J_per_mol_K": 323, "strongest_harmonic_infrared_bands_[cm⁻¹,km/mol]": [[111, 7], [538, 109], [675, 17], [1082, 13], [1425, 4]], "atoms_Å": "In 0.000 0.000 0.000; C 1.255 1.820 0.211; H 1.292 2.287 -0.772; H 0.821 2.488 0.949; H 2.236 1.454 0.511; F 1.095 -1.508 -0.675"}}, {"species": "Me", "name": "methyl radical", "formula": "CH3", "smiles": "[CH3]", "spin": "doublet", "⟨S²⟩_in_ωB97M-V": 0.753}], "run_times": ["search over shapes, conformers and spins, with the learned potential OrbMol-v2, 3 runs (4 to 10 atoms): 14 to 23 s each on 4 vCPUs (AMD EPYC).", "PBE0-D3(BJ) relaxations and vibrations, in the DFT code, 3 runs (4 to 10 atoms): 14 to 174 s each on 4 vCPUs (AMD EPYC, Intel Xeon).", "single points in four functionals, with PBE0's charges and bond orders, in the DFT code, 3 runs (4 to 10 atoms): 15 to 70 s each on 4 vCPUs (AMD EPYC).", "PBE0 single points without and with spin–orbit coupling, in the DFT code, 3 runs (4 to 10 atoms): 3 to 26 s each on 4 vCPUs (AMD EPYC).", "CCSD(T) in a triple-zeta basis, and MP2 in a quadruple-zeta one, in the DFT code (10 atoms): 14 s on 16 vCPUs (AMD EPYC).", "CCSD(T) in a triple-zeta basis, and MP2 in a quadruple-zeta one, in the DFT code (6 atoms): 43 s on 8 vCPUs (AMD EPYC).", "CCSD(T) in a triple-zeta basis, and MP2 in a quadruple-zeta one, in the DFT code (4 atoms): 4 s on 4 vCPUs (AMD EPYC).", "PBE0-D3(BJ) single points of the two unrelaxed fragments, in the DFT code (6 atoms): 6 s on 4 vCPUs (AMD EPYC)."]}